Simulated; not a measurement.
{"formula": "Ni3MnS4", "space_group": "P-43m", "property": "band gap", "method": {"name": "HSE06, without phonons or spin–orbit coupling", "program": "The DFT code, with its own PAW data", "known_error": "In our tests on 44 magnetic insulators of 3d metals, HSE06 missed the measured gap, mostly an edge of absorption, by 0.7 eV on average, and was usually too wide."}, "notes": ["HSE06 can open a false gap in a magnetic chalcogenide, pnictide or intermetallic compound of V, Cr, Fe, Co or Ni that is really a metal, or make a real gap far too wide: in one of our tests three times the measured one.", "The remaining notes are on the crystal's structure and ground state.", "Without a U, r²SCAN can turn an insulating sulfide or selenide with moments into a metal, as r²SCAN did GaV₄S₈ in our tests, though most such metals had no gap in HSE06 either.", "r²SCAN can give a metal moments that are too large, or that the real one lacks, and can choose the wrong order."], "caution": "Some of these results are doubtful; see the notes after them.", "structure": {"cell": {"a": 5.134}, "sites": [["Ni", "3c", 0, 0.5, 0.5], ["Mn", "1b", 0.5, 0.5, 0.5], ["S", "4e", 0.2563, 0.2563, 0.2563]], "relaxed_in": "r²SCAN", "starting_structure": "a calculated one from the Alexandria database"}, "values": {"band_gap_eV": 0.91, "gap_type": null, "least_direct_gap_eV": null}, "ground_state": {"method": "r²SCAN", "program": "dft", "energy_above_hull_meV_per_atom": 115, "band_gap_eV": 0.0, "magnetic_order": "ferrimagnetic", "kind_of_order_is_decided_in_this_method": false}, "notes_on_the_results": {"notes": ["By itself the majority spin has a gap of 2.79 eV, and the minority spin one of 0.91.", "The band edges were sought over the whole zone, but the least direct gap wasn't.", "HSE06's state is the lowest that the DFT code found in a search among other orbitals, spin states and valences, in the ground state's cell and magnetic order.", "It lies 41 meV per atom below the state that HSE06 reaches without a search, which has no gap.", "The search can miss a lower state, and doesn't try orders of the charges or orbitals that need a larger cell.", "The gap is from a k-mesh of 108 points, and changes by under 1% on one of 256.", "The moments change markedly in HSE06: one on Mn is 3.08 μB, against 1.50 μB in r²SCAN.", "The structure was relaxed as a metal's, since r²SCAN leaves it no gap.", "The remaining notes are on the crystal's structure and ground state.", "The magnetic order is undecided, since the lowest states are too close to rank with confidence."]}, "run_times": {"this_property": ["HSE06 single point (8 atoms, 108 k-points, spin-polarised): 37 s on 16 vCPUs (Intel Xeon).", "HSE06 search for a lower state of the electrons (8 atoms, 108 k-points, spin-polarised): 12 min on 16 vCPUs (Intel Xeon).", "HSE06 single point with a search for the band edges (8 atoms, 108 k-points, spin-polarised): 22 s on 16 vCPUs (Intel Xeon).", "HSE06 single point with a search for the band edges, on a denser k-mesh (8 atoms, 256 k-points, spin-polarised): 50 s on 16 vCPUs (Intel Xeon).", "Together these used 3.7 vCPU-hours."]}}